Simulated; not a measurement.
{"formula": "PdAl2", "space_group": "Pnma", "property": "Bader charges", "method": {"name": "r²SCAN, with Bader's analysis of the density", "program": "our DFT code", "known_error": "In our tests on over 100 crystals, our DFT code's and VASP's mean charges of an element differed by 0.01 e in the median, and by about 0.3 e at most, in perchlorates, where our DFT code's match a calculation with all the electrons."}, "notes": ["Sites are numbered by element in the order of the structure's list, and are given only where an element's atoms differ by 0.05 e or more.", "A Bader charge is not an oxidation state: in a salt it's usually smaller, and in an alloy it also counts how the atoms share the space.", "Our own script averages the atoms' charges, and gives any maximum of the density on a bond between two like atoms of a non-metal or metalloid to those atoms.", "Electrons between the atoms, as in an electride, count as an atom's unless the density has a maximum there."], "caution": "The crystal's structure or ground state is in some doubt; see the notes after the results.", "structure": {"cell": {"a": 5.316, "b": 4.173, "c": 8.088}, "sites": [["Pd", "4c", 0.2286, 0.25, 0.153], ["Al", "4c", 0.0802, 0.25, 0.8222], ["Al", "4c", 0.1682, 0.25, 0.4682]], "relaxed_in": "r²SCAN", "starting_structure": "a calculated one from the Alexandria database"}, "values": {"mean_charges_e": {"Pd": -2.96, "Al": 1.48}, "charges_of_unlike_sites_e": {"Al1": 1.36, "Al2": 1.6}, "mean_basin_volumes_Å3": {"Pd": 27.6, "Al": 8.6}}, "ground_state": {"method": "r²SCAN", "program": "our DFT code", "energy_above_hull_meV_per_atom": 51, "magnetic_order": "none"}, "notes_on_the_results": {"notes": ["The remaining notes are on the crystal's structure and ground state.", "Another structure of this formula, one from the Materials Project in space group Fm-3m, lies 12 meV per atom below the crystal."]}, "run_times": {"this_property": ["Our DFT code, r²SCAN single point with Bader charges (12 atoms, 500 k-points): 31 s on 4 vCPUs (AMD EPYC)."]}}